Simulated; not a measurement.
{"material": "amorphous Nb₆₅La₁₈Bi₁₂Si₅ oxide", "family": "optical oxide films and glasses", "design": {"base": "Nb", "second": "Si", "second_percent": 5, "third": "La", "third_percent": 18, "fourth": "Bi", "fourth_percent": 12}, "nominal_atomic_percent": {"Bi": 3.78, "La": 5.67, "Nb": 20.47, "O": 68.5, "Si": 1.57}, "method": "One cell of this glass, which learned potentials quenched from the melt and DFT then relaxed. One cell's values scatter about the glass's. Springs kept the hot anions from pairing. So fast a quench leaves more disorder than a real glass has, and the composition may really crystallise or unmix. VASP then calculated the cells in r²SCAN+rVV10 at one k-point, without spin. A cell counts as relaxed if no force is over 0.15 eV/Å. A learned potential proposes how the ions follow a strain or a field, and directions in which it slides are pinned. That can leave one cell's modulus a fifth too high. The moduli are Voigt's averages, an upper bound. Neighbours are counted within 1.32 times the cation's usual distance to its three nearest anions, and their means are over the cations. The mean bond length averages each kind of bond's median. The formation energy is from the elements' crystals and molecules, whose runs had their own cutoff and k-meshes, with no correction. The electrons' responses are plain r²SCAN's. The spectrum is of independent electrons on a finer mesh, with the empty bands raised by HSE06's shift. Tauc's line is fitted where α is 30,000 to 200,000 per cm, and no gap is given where it ends well below the cells' lowest transitions. The index is at 633 nm, from ε∞ in a finite field, with that spectrum's dispersion.", "check_against_measurements": {"summary": "Against measurements on dense films and bulk glasses of oxides and oxynitrides, this method's mean error, and its root-mean-square error in a change, were: density 1% low and 5% (45 cases); Young's modulus 18% low and 21% (29 cases); index 1% high and 3% (34 cases); dielectric constant κ 3% low and 37% (76 cases); Tauc gap 13% low and 23% (31 cases, and 1 with no value). Over amorphous materials of all sorts, they were 1% high and 2% for 50 bond lengths, and 1% high and 13% for 53 coordination numbers. No formation energy or thermal conductivity was compared.", "properties": {"density": {"bar": "met", "least_change_taken_as_resolved": "12%"}, "Young's modulus": {"bar": "missed, with an error in a change of 21% (23% among films), against a bar of 11% and 64% for predicting no change", "least_change_taken_as_resolved": "26%"}, "refractive index": {"bar": "missed, with an error in a change of 4.1% among films, against a bar of 3.5% and 19% for predicting no change", "least_change_taken_as_resolved": "7%"}, "dielectric constant κ": {"bar": "missed, with an error in a change of 37% (45% among films), against a bar of 15% and 90% for predicting no change", "least_change_taken_as_resolved": "57%"}, "Tauc gap": {"bar": "missed, with an error in a change of 23%, against a bar of 9% and 39% for predicting no change", "least_change_taken_as_resolved": "26%"}, "mean bond length": {"bar": "missed, with an error in a change of 2.7% among films, against a bar of 2% and 22% for predicting no change", "least_change_taken_as_resolved": "4%"}, "mean coordination number": {"bar": "missed, with an error in a change of 13% (15% among films), against a bar of 10% and 69% for predicting no change", "least_change_taken_as_resolved": "17%"}}}, "atoms_in_the_cell": {"Bi": 4, "La": 5, "Nb": 21, "O": 70, "Si": 2}, "density_g_per_cm3": 5.072, "youngs_modulus_gpa": 74.509, "mean_coordination": 5.844, "mean_bond_length_angstrom": 2.112, "formation_energy_ev_per_atom": -2.87, "static_dielectric_constant": 19.922, "refractive_index": 2.107, "tauc_gap_ev": 4.244, "bulk_modulus_gpa": 57.349, "shear_modulus_gpa": 29.027, "electronic_dielectric_constant": 4.231, "hse06_gap_between_levels_at_gamma_ev": 4.145, "failures": [], "structure_from_the_learned_potential": {"cubic_cell_side_angstrom": 11.633, "positions_angstrom": {"Bi": [[4.517, 2.682, 2.038], [0.073, 4.884, 9.562], [2.276, 3.455, 4.737], [3.672, 3.94, 9.927]], "La": [[5.462, 8.069, 9.475], [0.146, 0.948, 2.597], [6.359, 4.577, 7.504], [2.123, 7.436, 3.445], [2.389, 10.114, 9.156]], "Nb": [[2.066, 7.232, 11.489], [0.292, 9.58, 0.88], [8.612, 9.699, 11.091], [11.103, 8.078, 8.79], [0.091, 10.529, 5.479], [10.908, 7.027, 5.854], [5.548, 5.312, 3.57], [2.803, 6.775, 7.638], [8.1, 1.855, 9.892], [8.372, 6.458, 10.763], [1.493, 4.033, 1.349], [5.008, 0.386, 10.73], [10.407, 0.037, 8.745], [8.712, 7.097, 2.85], [4.426, 1.429, 7.096], [1.253, 1.245, 10.778], [3.566, 9.922, 5.999], [7.766, 1.055, 1.709], [10.844, 4.529, 3.383], [8.211, 10.353, 4.225], [8.004, 8.239, 6.817]], "O": [[6.385, 1.81, 6.852], [8.655, 8.928, 2.865], [4.411, 3.2, 7.95], [1.829, 2.867, 9.915], [4.224, 6.478, 3.834], [9.456, 1.169, 2.246], [0.668, 0.484, 9.122], [1.414, 5.267, 11.448], [10.118, 10.649, 4.38], [9.905, 8.638, 7.169], [7.29, 9.022, 5.209], [11.538, 2.948, 4.059], [7.839, 2.18, 0.119], [1.217, 8.135, 8.019], [8.48, 2.434, 5.511], [10.864, 11.387, 6.925], [4.765, 11.32, 6.026], [0.664, 10.129, 2.555], [6.68, 4.269, 4.979], [8.18, 11.122, 0.513], [8.97, 4.233, 3.657], [8.374, 6.575, 1.055], [4.579, 6.154, 7.906], [3.287, 3.853, 0.755], [7.14, 2.384, 3.099], [7.49, 6.539, 7.11], [0.785, 7.725, 1.326], [7.945, 11.517, 5.737], [3.091, 7.481, 9.861], [9.517, 5.135, 10.394], [1.744, 9.242, 11.259], [1.911, 5.314, 8.414], [11.548, 5.495, 5.07], [4.295, 3.718, 3.976], [7.066, 6.507, 3.532], [7.581, 3.362, 9.107], [7.18, 8.567, 11.149], [2.238, 2.496, 2.792], [0.152, 6.978, 10.172], [9.276, 7.89, 9.804], [0.954, 0.182, 4.63], [10.463, 6.496, 2.938], [6.795, 6.045, 9.921], [8.773, 1.155, 7.881], [3.095, 1.811, 5.888], [1.447, 5.06, 2.931], [0.792, 2.324, 0.683], [3.815, 0.483, 8.517], [5.684, 0.451, 0.792], [4.662, 2.266, 10.682], [0.236, 11.464, 0.248], [11.092, 4.192, 1.592], [6.656, 0.623, 9.754], [5.647, 4.592, 1.893], [1.868, 10.425, 6.621], [10.117, 9.136, 0.464], [0.285, 8.53, 5.141], [10.075, 1.545, 9.94], [7.198, 11.282, 3.035], [11.281, 9.888, 9.278], [3.874, 8.755, 7.482], [9.246, 7.175, 5.115], [3.306, 7.058, 1.099], [2.82, 0.397, 11.045], [8.936, 10.719, 9.518], [10.864, 6.345, 7.669], [2.379, 6.66, 5.895], [4.603, 10.199, 10.227], [7.003, 9.087, 8.044], [3.357, 9.214, 4.365]], "Si": [[7.805, 3.287, 4.3], [7.888, 1.278, 6.515]]}}, "structure_relaxed_by_dft": {"cubic_cell_side_angstrom": 11.51, "positions_angstrom": {"Bi": [[4.357, 2.625, 2.195], [0.055, 4.654, 9.437], [2.116, 3.446, 4.814], [3.591, 3.979, 9.825]], "La": [[5.532, 7.881, 9.184], [11.43, 0.755, 2.592], [6.436, 4.555, 7.497], [1.956, 7.428, 3.301], [2.473, 9.939, 9.036]], "Nb": [[2.017, 7.051, 11.265], [0.211, 9.354, 0.793], [8.404, 9.595, 10.871], [10.995, 7.891, 8.592], [0.201, 10.324, 5.378], [10.626, 6.865, 5.591], [5.348, 5.376, 3.542], [2.769, 6.614, 7.48], [8.272, 1.736, 9.816], [8.321, 6.36, 10.716], [1.396, 3.906, 1.392], [4.987, 0.432, 10.524], [10.501, 0.061, 8.59], [8.548, 7.018, 2.959], [4.503, 1.448, 7.047], [1.196, 1.194, 10.712], [3.638, 9.826, 5.86], [7.435, 0.929, 1.731], [10.689, 4.556, 3.329], [8.144, 10.462, 3.993], [7.92, 8.394, 6.791]], "O": [[6.444, 1.881, 6.758], [8.531, 8.842, 2.866], [4.498, 3.202, 7.903], [1.732, 2.822, 9.844], [4.054, 6.58, 3.704], [9.053, 0.345, 2.53], [0.884, 0.342, 9.005], [1.416, 5.087, 11.249], [10.155, 10.417, 4.355], [9.87, 8.573, 6.938], [7.29, 9.243, 5.226], [11.07, 2.819, 3.772], [8.149, 1.927, 0.215], [1.281, 7.993, 7.886], [8.491, 2.789, 5.517], [10.888, 11.319, 6.781], [4.836, 11.233, 5.969], [0.669, 9.806, 2.48], [6.533, 4.354, 4.916], [7.743, 10.784, 0.517], [8.737, 4.535, 3.5], [8.438, 6.467, 1.167], [4.521, 5.958, 7.84], [3.195, 3.713, 0.775], [7.201, 2.395, 3.092], [7.014, 6.863, 7.24], [0.613, 7.486, 1.158], [8.097, 0.229, 5.405], [3.142, 7.356, 9.723], [9.494, 5.047, 10.396], [1.679, 9.067, 11.075], [1.919, 5.148, 8.313], [11.27, 5.144, 5.186], [4.087, 3.829, 4.083], [6.795, 6.646, 3.463], [7.7, 3.255, 9.109], [7.109, 8.27, 10.974], [2.102, 2.468, 2.834], [0.173, 6.808, 9.977], [9.185, 7.732, 9.598], [1.078, 0.078, 4.469], [10.459, 6.655, 3.363], [6.79, 5.818, 9.842], [8.855, 1.219, 7.741], [3.123, 1.818, 5.912], [1.359, 4.954, 3.019], [0.587, 2.276, 0.75], [3.947, 0.489, 8.519], [5.657, 0.731, 0.827], [4.581, 2.26, 10.486], [0.154, 11.278, 0.239], [10.959, 4.461, 1.494], [6.662, 0.667, 9.677], [5.509, 4.517, 1.93], [1.984, 10.323, 6.578], [9.874, 9.052, 0.383], [0.338, 8.301, 5.103], [10.336, 1.67, 9.736], [6.699, 11.115, 3.038], [11.111, 9.727, 9.09], [3.939, 8.555, 7.272], [8.819, 6.993, 5.184], [3.177, 6.892, 1.081], [2.793, 0.426, 11.049], [8.964, 10.992, 9.612], [10.68, 6.26, 7.473], [2.36, 6.334, 5.754], [4.643, 10.092, 10.134], [7.195, 9.353, 8.153], [3.246, 9.214, 4.221]], "Si": [[7.724, 3.465, 4.231], [7.981, 1.478, 6.392]]}}, "run_times": ["melt and quench on the learned potential PET-MAD-S 1.6 (with VASP's single points, to correct its pressure), 6 runs (98 to 102 atoms): 5,973 to 7,941 s each on 4 vCPUs (AMD EPYC).", "r²SCAN+rVV10 relaxation in VASP, 6 runs (98 to 102 atoms): 466 to 3,952 s each on 16 vCPUs (AMD EPYC, Intel Xeon).", "r²SCAN response to a field in VASP, 4 runs (98 to 102 atoms): 1,937 to 4,848 s each on 16 vCPUs (AMD EPYC, Intel Xeon).", "r²SCAN response to a field in VASP (again, by damped steps, as the Born charges had missed their sum rule), 3 runs (98 to 102 atoms): 4,128 to 6,035 s each on 16 vCPUs (AMD EPYC).", "r²SCAN+rVV10 force constants in VASP, 4 runs (98 to 102 atoms): 423 to 1,045 s each on 16 vCPUs (AMD EPYC).", "r²SCAN+rVV10 elastic constants in VASP, 6 runs (98 to 102 atoms): 1,065 to 1,895 s each on 16 vCPUs (AMD EPYC, Intel Xeon).", "HSE06 levels in VASP, 4 runs (98 to 102 atoms): 321 to 432 s each on 16 vCPUs (AMD EPYC, Intel Xeon).", "r²SCAN optical spectrum in VASP, 4 runs (98 to 102 atoms): 701 to 1,316 s each on 16 vCPUs (AMD EPYC, Intel Xeon)."]}